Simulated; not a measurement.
{"formula": "NpB2O6", "space_group": "C2", "property": "magnetic ground state among collinear orders", "method": {"name": "r²SCAN+rVV10", "program": "dft", "known_error": "On compounds of Ce, Yb and the actinides in our tests, it told rightly whether a magnet has a net moment or is an antiferromagnet in 29 of 41, and gave moments to 30 of 43 that have no magnetic order."}, "notes": ["The moments are spins alone, and a site's is that within a sphere whose radius is about 0.4 of its atom's shortest bond.", "A label such as O2 counts that element's sites, in the structure's order.", "The values with spin–orbit coupling rest on a further run, with no atom moved and the spins started along c. All the others leave it out. A small change in an actinide's spin doesn't show that the coupling matters little.", "A partly filled 5f shell has several states in r²SCAN, and a calculation can end in one that is up to 0.1 eV per atom above the lowest, with another gap and another ranking of the magnetic orders.", "The moments on neptunium are the spins alone, without the orbital moment, which opposes the spin and is usually as large or larger. The real moments on neptunium, and their order, may be quite different, or they may vanish.", "r²SCAN puts the filled 5f levels of neptunium too high and the empty ones too low, so the real gap may be much wider than r²SCAN's, as it was by 1.5 to 2 eV in our tests of three dioxides.", "With spin–orbit coupling a gap in r²SCAN+rVV10 is usually too narrow, so it needn't be nearer the real one than the gap without."], "caution": "Some of these results are doubtful; see the notes after them.", "structure": {"cell": {"a": 10.246, "b": 4.152, "c": 5.551, "beta": 108.33}, "sites": [["Np", "2a", 0, 0, 0], ["B", "4c", 0.1988, 0.5941, 0.3988], ["O", "4c", 0.0946, 0.4833, 0.2076], ["O", "4c", 0.1134, 0.9952, 0.821], ["O", "4c", 0.2148, 0.9251, 0.4009]], "relaxed_in": "r²SCAN+rVV10", "starting_structure": "a guess, made by putting other elements into another crystal's structure, and relaxing or resizing it with learned potentials"}, "values": {"magnetic_order": "antiferromagnetic", "kind_of_order_is_decided_in_this_method": false, "net_moment_μB_per_formula_unit": 0.0, "site_moments_μB": {"Np": [0.78, -0.78], "O2": [0.04, -0.04]}, "with_spin_orbit": {"sizes_of_spin_moments_μB": {"Np": 0.72}}, "without_it_on_the_same_k_points": {"sizes_of_spin_moments_μB": {"Np": 0.78}}, "list_of_orders": [{"order": "the ground state's order (spins opposed in all of the Np–Np pairs at 4.15 Å, half at 5.53 Å and none at 5.55 Å)", "energy_meV_per_magnetic_atom": -0.4}, {"order": "spins opposed in all of the Np–Np pairs at 4.15 Å, half at 5.53 Å and all at 5.55 Å", "energy_meV_per_magnetic_atom": -0.1}, {"order": "spins opposed in none of the Np–Np pairs at 4.15 Å, all at 5.53 Å and none at 5.55 Å", "energy_meV_per_magnetic_atom": -0.1}, {"order": "spins opposed in none of the Np–Np pairs at 4.15 Å, none at 5.53 Å and all at 5.55 Å", "energy_meV_per_magnetic_atom": -0.1}, {"order": "parallel spins", "energy_meV_per_magnetic_atom": 0}]}, "ground_state": {"method": "r²SCAN+rVV10", "program": "dft", "energy_above_hull_meV_per_atom": 0}, "notes_on_the_results": {"notes": ["By their coarse meshes of k-points, the list's energies can be several meV off.", "The lowest orders that were compared lie within 1 meV per magnetic atom of each other, so in this method the crystal would order only below about 10 K, if at all, unless other pairs of spins couple more strongly.", "The magnetic order is undecided, since the lowest states are too close to rank with confidence. One of them has a net moment of 1.0 μB per formula unit, and the values are for another. Spins are opposed in all of the Np–Np pairs at 4.15 Å and in half at 5.53 Å. The spins form alternating (110) layers, 3.8 Å apart.", "This is the lowest state found from 11 collinear starts. The list's distances and energies, per Np, are from rougher runs with fewer k-points, on the structure relaxed from parallel spins. With the full k-points, and relaxed only where that promised a gain, this state lies 0.4 meV per Np below parallel spins. Relaxing this order promised next to no gain, so its structure is the one to which the parallel start relaxed. The gap depends on the order: in r²SCAN+rVV10 and on the same k-points, another state, with a net moment of 1.0 μB per formula unit, has a gap that is 0.12 eV narrower. The list leaves out further states, from 0.0 up."]}}